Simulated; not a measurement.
{"formula": "ScCu", "space_group": "Pnma", "property": "Bader charges", "method": {"name": "r²SCAN, with Bader's analysis of the density", "program": "our DFT code", "known_error": "In our tests on over 100 crystals, our DFT code's and VASP's mean charges of an element differed by 0.01 e in the median, and by about 0.3 e at most, in perchlorates, where our DFT code's match a calculation with all the electrons."}, "notes": ["A Bader charge is not an oxidation state: in a salt it's usually smaller, and in an alloy it also counts how the atoms share the space.", "Our own script averages the atoms' charges, and gives any maximum of the density on a bond between two like atoms of a non-metal or metalloid to those atoms.", "Electrons between the atoms, as in an electride, count as an atom's unless the density has a maximum there."], "values": {"mean_charges_e": {"Sc": 1.49, "Cu": -1.49}, "mean_basin_volumes_Å3": {"Sc": 12.2, "Cu": 23.1}}, "structure": {"cell": {"a": 6.532, "b": 4.316, "c": 5.002}, "sites": [["Sc", "4c", 0.1863, 0.25, 0.1525], ["Cu", "4c", 0.0293, 0.25, 0.6413]], "relaxed_in": "r²SCAN", "starting_structure": "a calculated one from the Alexandria database"}, "ground_state": {"method": "r²SCAN", "program": "our DFT code", "energy_above_hull_meV_per_atom": 26, "magnetic_order": "none"}, "notes_on_the_results": {"notes": ["The remaining notes are on the crystal's structure and ground state.", "The crystal lies 26 meV per atom above another structure of this formula, a measured one (COD 1523972) in space group Pm-3m."]}, "run_times": {"this_property": ["Our DFT code, r²SCAN single point with Bader charges (8 atoms, 648 k-points): 46 s on 4 vCPUs (Intel Xeon)."]}}